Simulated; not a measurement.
{"formula": "IrP3", "space_group": "Im-3", "property": "point defect", "of": {"defect": "C on P's site"}, "method": {"name": "HSE06 supercell at one k-point, with the atoms held where r²SCAN left them after a search in PBEsol, and corrected for its size", "program": "VASP 6.6.1, with our DFT code for the band gap and the permittivities, and pydefect 0.10.1 for the correction", "known_error": "Only two deep acceptors' levels were checked, which were 0.06 and 0.13 eV deeper than measured."}, "notes": ["Charges from +1 to −1 were calculated, in a supercell of 64 atoms whose images lie 11.4 Å apart. There, at one mean-value k-point, away from Γ, VASP relaxed six defect structures with PBEsol, and then, with r²SCAN, the best at each charge that the defect held. A relaxation stops, often at its first step in the second functional, once it is predicted to gain under 4 meV more in the first or 8 meV in the second, and that gain is counted. One that runs out of steps may have up to 50 meV left. The size correction (after Kumagai and Oba) uses a static permittivity of 15.9.", "This method can miss carriers that trap themselves on low-spin Co in its oxides, so it may miss one on Ir here, and a shallow level may in truth be deep.", "Only the nearest neighbours are listed, so longer bonds may be left out.", "A shallow level's depth isn't the hybrid's own, since the model takes its mass and permittivity from the study in r²SCAN."], "caution": "Some of these results are doubtful; see the notes after them.", "structure": {"cell": {"a": 8.043}, "sites": [["Ir", "8c", 0.25, 0.25, 0.25], ["P", "24g", 0, 0.1392, 0.3542]], "relaxed_in": "r²SCAN", "starting_structure": "a calculated one from the Materials Project"}, "values": {"host_band_gap_eV": 0.72, "stable_charges": [0, -1], "transition_levels": [{"charges": "0/-1", "above_valence_band_eV": 0.0, "below_conduction_band_eV": 0.72, "kind": "shallow acceptor"}]}, "ground_state": {"method": "r²SCAN", "program": "our DFT code", "energy_above_hull_meV_per_atom": 0, "magnetic_order": "none"}, "notes_on_the_results": {"notes": ["VASP then ran HSE06 on two of the defect's structures and on the perfect cell, with the atoms held. Those are the states that were stable in r²SCAN or might become so, and the hybrid hasn't tested any other charge. The valence-band top is the perfect cell's highest level, moved by r²SCAN's step from its k-point to the true top, and the gap of 0.7 eV is HSE06's by our DFT code. These values leave out spin–orbit coupling, which widens the ground state's gap by 0.06 eV.", "As the Fermi level rises through the gap, the defect's charge goes from 0 to −1. (0/−1) is shallow: no deeper state of its hole was found, and a hydrogen-like model with a calculated band mass of 0.16 free-electron masses binds it by under 0.01 eV. No positive state was found to be stable in the gap.", "Counting from the valence-band top, the study from r²SCAN's energies, in the same gap, has (0/−1) shallow, under 0.01 eV from the valence-band top by a hydrogen-like model.", "At a charge of −1, it has 2 P at 1.94 to 2.04 Å and 2 Ir at 2.35 Å, where P had 2 P at 2.24 to 2.35 Å and 2 Ir at 2.35 Å.", "In HSE06 some of the charge is in a band at a charge of 0, so that state is left out.", "These further numbers aren't settled. A state at a charge of 0 isn't counted, since some of the charge is in a band. If it is counted, then by HSE06's own states, at 0 and −1, (0/−1) lies 0.64 eV inside the valence band. The energy of so spread a hole depends on the cell. At its one k-point, the perfect crystal's highest filled level lies 1.04 eV below the valence-band top, and the hole gains up to 0.13 eV by exchange with itself.", "The remaining notes are on the crystal's structure and ground state.", "In r²SCAN, a gap as narrow as this crystal's is often half the real one, or less."]}, "run_times": {"this_property": ["Our DFT code, r²SCAN single point (16 atoms, 32 k-points): 8 s on 4 vCPUs (AMD EPYC).", "Our DFT code, HSE06 single point with band energies (16 atoms, 4×4×4 k-mesh, bands at 2 k-points): 63 s on 16 vCPUs (AMD EPYC).", "Our DFT code, r²SCAN single point with band energies (16 atoms, 5×5×5 k-mesh, bands at 4 k-points): 10 s on 4 vCPUs (AMD EPYC).", "Our DFT code, r²SCAN DFPT Γ-point phonons, permittivity and Born charges with their ground state (16 atoms, 6×6×6 k-mesh, further k-points of its own for the field's response): 79 s on 16 vCPUs (AMD EPYC).", "pydefect, finite-size charge corrections, 6 runs: 2 to 3 s each on 4 vCPUs, summing to 13 s.", "Its runs, timed or not, include those on the perfect crystal, and the semilocal search for the defect's structures."]}}